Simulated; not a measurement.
{"formula": "Sc6SnS4", "space_group": "Cmcm", "property": "band gap", "method": {"name": "HSE06, without phonons or spin–orbit coupling", "program": "dft", "known_error": "In our tests HSE06 closed several narrow gaps, of up to 0.3 eV, and an optical one of 0.75 eV. A zero can also be false where the real crystal has a lower symmetry."}, "notes": ["The calculation keeps the crystal's symmetry, so it could miss a gap that needs orbitals or charges to order, or atoms to pair."], "values": {"band_gap_eV": 0.0, "band_gap_with_spin_orbit_eV": null}, "structure": {"cell": {"a": 3.71, "b": 12.295, "c": 18.757}, "sites": [["Sc", "4a", 0, 0, 0], ["Sc", "4c", 0, 0.1463, 0.25], ["Sc", "8f", 0, 0.2729, 0.5842], ["Sc", "8f", 0, 0.4594, 0.1595], ["Sn", "4c", 0, 0.8299, 0.25], ["S", "8f", 0, 0.0916, 0.1219], ["S", "8f", 0, 0.3618, 0.0409]], "relaxed_in": "r²SCAN", "starting_structure": "a calculated one from the Alexandria database"}, "ground_state": {"method": "r²SCAN", "program": "dft", "energy_above_hull_meV_per_atom": 12, "band_gap_eV": 0.0, "band_gap_with_spin_orbit_eV": 0.0, "magnetic_order": "none"}, "notes_on_the_results": {"notes": ["HSE06 with spin–orbit coupling wasn't run, since so plain a metal would have no gap with it either."]}, "run_times": {"this_property": ["HSE06 single point with band energies (22 atoms, 54 k-points, bands at 12 k-points): 45 s on 32 vCPUs (AMD EPYC)."]}}